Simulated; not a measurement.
{"formula": "PbHfO3", "space_group": "Pbam", "property": "the elastic constants, and the bulk, shear and Young's moduli", "method": {"name": "small strains, starting from the crystal as relaxed in r²SCAN+rVV10", "program": "our DFT code", "run_in": "r²SCAN+rVV10", "as_run": ["Our DFT code strained the relaxed crystal, in r²SCAN+rVV10."], "in_general": "The cell is strained slightly along each independent direction, its atoms are relaxed, and the elastic constants are read from the stresses, in the ground state's own method and magnetic order. The moduli are Hill's means for a dense polycrystal at 0 K. They say how a perfect crystal gives at first, and nothing of when it yields or breaks. Our DFT code, VASP or ABINIT gives the forces and stresses, and our own scripts fit the constants to them. Outside our DFT code they also relax the atoms, and they correct VASP's stress for its cutoff."}, "notes": ["Our DFT code strained the relaxed crystal, in r²SCAN+rVV10."], "structure": {"cell": {"a": 5.837, "b": 11.704, "c": 8.156}, "sites": [["Pb", "4g", 0.2113, 0.129, 0], ["Pb", "4h", 0.2055, 0.1235, 0.5], ["Hf", "8i", 0.2427, 0.3757, 0.2503], ["O", "4e", 0, 0, 0.2946], ["O", "4f", 0, 0.5, 0.2702], ["O", "4g", 0.2036, 0.9039, 0], ["O", "4h", 0.2283, 0.8449, 0.5], ["O", "8i", 0.0285, 0.2392, 0.2203]], "relaxed_in": "r²SCAN+rVV10", "starting_structure": "a measured one from the Crystallography Open Database"}, "values": {"bulk_modulus_in_GPa": 144, "shear_modulus_in_GPa": 81, "Young's_modulus_in_GPa": 205}, "notes_on_the_results": {"notes": ["Elastic constants in GPa (atoms relaxed under strains of about 1%, x along a and y in the plane of a and b): C₁₁ = 217, C₁₂ = 98.1, C₁₃ = 68.6, C₂₂ = 288, C₂₃ = 100, C₃₃ = 270, C₄₄ = 78.7, C₅₅ = 72.2, C₆₆ = 88.6.", "A polycrystal, by Hill's mean: bulk modulus 144 GPa, shear modulus 81.3 GPa, Young's modulus 205 GPa, Poisson's ratio 0.26."]}, "run_times": {"this_calculation": ["Our DFT code, r²SCAN+rVV10 relaxation in a fixed cell for the elastic constants, 7 runs (40 atoms, 36 k-points): from 1.7 min (3 steps) to 5.4 min (8 steps) on 16 vCPUs, summing to 21 min."]}}